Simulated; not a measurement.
{"material": "amorphous SiO₂/largely crystalline HfO₂ with an oxide layer of 50% Ga and 50% Gd", "family": "dipole layers between amorphous silica and largely crystalline hafnia", "design": {"dopant": "Ga", "codopant": "Gd", "share": 50}, "added_cations_1e14_per_cm2": {"Ga": 3.63, "Gd": 3.63}, "method": "Learned potentials made this structure. NEP89 quenched the two films, and PET-MAD relaxed them, and then, with every mass set to 25 u, melted the middle of the stack at 5000 K, held it at 3200 K for 4.5 ps, cooled it to 1400 K in 9 ps and then to 100 K, and relaxed it. r²SCAN in VASP at 420 eV (PAW, Γ point, dipole correction) then relaxed it for up to 12 steps, towards 0.12 eV/Å. Atoms tagged 0 stayed where the potentials put them, and those tagged 2 moved as one body. A threshold shift is the vacuum step of a blank, which is the same stack with a layer of HfO₂, less this stack's. The learned potential is poor for open 4f shells, so it melted Y in place of Gd, and only the DFT relaxation tells the two apart. There Gd is trivalent, with its 4f electrons held in the core, so their levels are left out of the gap. Our DFT code has no PAW file of Eu, Gd or Yb with 4f in the core, so VASP calculated these cells. The undoped ones are our DFT code's.", "check_against_measurements": "This method missed its check: for six elements, differences between mean shifts were 0.32 V off, where 0.25 was allowed and predicting no change gives 0.44. That supports a large change's direction, and not its size. The other quantities are unchecked. No measured shift was compared for Ga. Measured with Gd alone, in other stacks: about −0.35 V from a cap of unknown dose, though +0.11 V without the gate's silicon overlayer (Caraveo-Frescas et al., Applied Physics Letters, 2012).", "limits": "There is no silicon channel, gate metal or fixed charge, and the layer was put at the interface by hand. The potentials have no explicit long-range electrostatics. PET-MAD's energies favour large dipoles more than r²SCAN's do, so it probably exaggerates differences between layers. The slab's free faces can set its gap. The melt's height is fixed by an assumed volume for each oxide, which the added thickness mostly repeats.", "note": "This is one small glass. Its step scatters from glass to glass by 0.6 to 1.2 V, depending on the layer, so only the mean of many is a prediction. A state's shares are of its weight inside VASP's PAW spheres, and another division would give other shares.", "zero_of_the_shifts": "The blank only adds HfO₂ to HfO₂, which should shift nothing, yet its vacuum step lies 0.26 ± 0.05 V from that of the stack with no layer, for an unknown cause. So the zero of these shifts is unsure by about that much, and those from the blank were mostly more negative than the measured ones. This layer's mean shift is negative from the blank and positive from the stack with no layer, so the calculation doesn't show which way it moves a threshold.", "threshold_shift_of_all_cells_V": {"mean": -0.247, "standard_error": 0.072, "cells": 127, "mean_from_the_stack_with_no_layer": 0.017}, "r2SCAN": {"vacuum_step_hafnia_less_silica_eV": -2.485, "slab_gap_eV": 3.729, "highest_filled_state_shares": {"Si": 0.01, "O": 0.95, "Hf": 0.0, "Gd": 0.04, "Ga": 0.0}, "lowest_empty_state_shares": {"Si": 0.0, "O": 0.14, "Hf": 0.86, "Gd": 0.0, "Ga": 0.0}, "threshold_shift_V": 1.092, "largest_force_left_eV_per_angstrom": 0.312, "dopants": {"Ga": {"effective_coordination_number": 4.21, "oxygen_bond_angstrom": 1.89, "share_of_its_oxygens_on_Si": 0.2, "share_of_its_oxygens_on_Hf": 0.53}, "Gd": {"effective_coordination_number": 4.87, "oxygen_bond_angstrom": 2.263, "share_of_its_oxygens_on_Si": 0.53, "share_of_its_oxygens_on_Hf": 0.4}}, "Si_O_Si_bridges": 41, "oxygens_on_one_Si": 14, "O_O_bonds": 0}, "structure_from_the_learned_potentials": {"cell_angstrom": [10.5, 10.5, 29.0], "elements": "Si O O O O O O O O O Si Si O Si O O O O O Si O O Si Si Si O O Si O O O O O Si Si Si Si O O O Si O Si O O Si O Si O O O O O O O Si Si O O Si O Si Si O O Si O O O O O Si Hf Hf O Hf Hf O O O Hf O Hf O O O O O O O O O O O Hf Hf O O O O O O O O O O O Hf O O O Hf O Hf Hf O Hf O O Hf O Hf Hf O O Hf O O Hf O O Hf Hf O Hf O O O Hf O Hf O O Hf Gd Ga O Gd O O O Ga Gd O O O O O Ga O O Gd O Ga", "tags": "01001000000011111010000110011010001111010101011010101011001001100001111011121212221222222221112211222112122112121211121212221112211121211112122111111111111111111111", "positions_angstrom": [[1.001, 0.464, 6.375], [0.634, 9.061, 10.039], [0.733, 9.462, 5.748], [10.414, 1.648, 6.034], [2.734, 7.843, 10.879], [9.079, 9.995, 8.712], [3.467, 5.588, 7.587], [7.79, 6.24, 5.387], [2.524, 7.428, 5.762], [0.857, 7.606, 7.7], [3.625, 1.691, 6.839], [9.263, 5.832, 5.97], [9.51, 1.499, 12.597], [3.756, 8.985, 11.44], [5.804, 4.019, 11.693], [8.282, 4.354, 12.644], [7.031, 6.47, 11.829], [1.061, 4.887, 7.937], [0.297, 0.277, 16.312], [0.24, 6.236, 8.33], [2.949, 3.075, 7.325], [9.174, 3.035, 8.067], [0.988, 7.881, 6.097], [3.381, 6.325, 16.838], [2.098, 3.884, 11.347], [4.939, 6.402, 5.439], [7.831, 2.153, 6.009], [9.855, 2.121, 11.14], [0.449, 6.482, 9.922], [4.55, 7.909, 7.519], [5.075, 1.887, 10.297], [6.599, 3.22, 8.067], [0.977, 0.293, 7.981], [2.572, 4.368, 8.2], [7.221, 4.862, 11.54], [0.087, 10.314, 9.239], [1.362, 9.514, 16.276], [7.344, 8.926, 10.566], [10.41, 6.859, 5.377], [5.148, 8.314, 12.048], [3.802, 6.824, 6.554], [8.436, 2.448, 10.345], [9.294, 2.764, 6.443], [7.666, 4.738, 9.944], [5.089, 1.95, 6.171], [6.329, 7.727, 11.099], [2.67, 4.139, 9.808], [7.906, 3.385, 9.044], [0.576, 3.232, 11.312], [3.947, 0.714, 8.072], [5.388, 1.708, 12.999], [9.305, 6.053, 7.594], [0.117, 1.028, 10.252], [6.349, 5.993, 7.549], [2.014, 5.119, 12.352], [4.917, 2.653, 11.729], [7.565, 9.588, 9.043], [6.233, 4.165, 5.612], [0.541, 7.637, 12.311], [6.339, 5.727, 5.942], [6.504, 0.295, 8.817], [4.957, 0.576, 9.345], [1.089, 7.73, 10.821], [2.498, 0.951, 5.927], [7.126, 8.416, 8.024], [6.422, 2.822, 6.48], [9.533, 4.225, 5.717], [1.544, 9.246, 17.926], [5.597, 7.114, 9.793], [3.292, 2.863, 11.962], [4.334, 9.862, 10.19], [5.906, 7.376, 8.254], [1.643, 3.058, 19.454], [8.661, 3.156, 19.489], [7.057, 1.809, 19.705], [8.765, 7.148, 23.194], [5.331, 8.039, 19.523], [1.762, 8.402, 21.61], [8.543, 9.648, 14.701], [1.765, 0.427, 21.804], [3.514, 9.814, 22.093], [5.264, 8.402, 21.612], [6.908, 5.703, 17.422], [0.018, 5.998, 23.618], [3.514, 3.191, 23.565], [8.765, 5.675, 21.808], [0.014, 8.438, 23.566], [5.263, 3.152, 21.608], [7.01, 3.19, 23.564], [7.014, 8.44, 23.569], [3.516, 0.751, 23.618], [1.95, 1.316, 18.469], [3.504, 3.828, 19.796], [10.395, 9.634, 19.926], [3.515, 4.563, 22.093], [0.014, 9.813, 22.096], [8.716, 1.858, 17.813], [2.127, 2.205, 14.973], [0.015, 3.19, 23.563], [7.014, 0.751, 23.623], [1.765, 3.153, 21.608], [6.954, 9.479, 19.936], [0.092, 4.428, 19.927], [3.515, 6.0, 23.621], [3.451, 9.583, 19.829], [8.764, 8.402, 21.612], [5.266, 0.427, 21.804], [10.359, 0.482, 18.372], [2.845, 10.188, 16.052], [5.263, 5.677, 21.805], [6.918, 7.464, 16.146], [7.014, 9.813, 22.098], [4.831, 6.035, 17.595], [1.766, 7.147, 23.192], [5.419, 3.138, 19.458], [7.042, 7.027, 19.099], [6.913, 0.431, 18.244], [8.764, 0.426, 21.809], [9.374, 6.449, 14.489], [5.265, 1.898, 23.192], [8.646, 9.738, 17.998], [8.764, 1.898, 23.193], [5.264, 7.148, 23.194], [7.013, 6.001, 23.618], [1.173, 3.921, 17.62], [3.472, 0.059, 18.057], [6.605, 1.159, 16.389], [0.015, 0.75, 23.619], [1.766, 1.9, 23.192], [9.283, 7.172, 17.53], [3.727, 7.666, 15.995], [0.044, 5.649, 18.225], [7.013, 4.564, 22.093], [4.85, 1.362, 18.554], [0.016, 4.564, 22.093], [0.085, 7.054, 19.688], [6.98, 4.357, 20.046], [2.044, 6.541, 17.87], [8.79, 8.25, 19.398], [1.767, 5.678, 21.802], [8.942, 7.993, 15.606], [3.51, 8.441, 23.564], [8.764, 3.152, 21.61], [1.944, 7.959, 19.552], [10.422, 1.759, 14.491], [5.364, 8.52, 15.931], [8.412, 2.431, 14.91], [7.14, 0.659, 14.181], [5.382, 9.898, 14.766], [7.535, 4.686, 15.754], [3.654, 7.053, 19.866], [1.731, 3.768, 15.806], [1.079, 6.335, 13.821], [2.773, 5.282, 15.711], [3.079, 9.906, 12.572], [6.24, 3.702, 17.67], [5.294, 9.299, 17.799], [0.685, 8.286, 15.495], [8.787, 4.621, 14.372], [0.133, 4.092, 14.786], [10.364, 1.936, 19.742], [3.676, 0.7, 14.081], [8.752, 4.687, 18.112], [7.497, 2.844, 16.465]]}, "structure_after_r2SCAN": {"cell_angstrom": [10.5, 10.5, 29.0], "elements": "Si O O O O O O O O O Si Si O Si O O O O O Si O O Si Si Si O O Si O O O O O Si Si Si Si O O O Si O Si O O Si O Si O O O O O O O Si Si O O Si O Si Si O O Si O O O O O Si Hf Hf O Hf Hf O O O Hf O Hf O O O O O O O O O O O Hf Hf O O O O O O O O O O O Hf O O O Hf O Hf Hf O Hf O O Hf O Hf Hf O O Hf O O Hf O O Hf Hf O Hf O O O Hf O Hf O O Hf Gd Ga O Gd O O O Ga Gd O O O O O Ga O O Gd O Ga", "tags": "01001000000011111010000110011010001111010101011010101011001001100001111011121212221222222221112211222112122112121211121212221112211121211112122111111111111111111111", "positions_angstrom": [[1.001, 0.464, 6.375], [0.657, 9.115, 10.026], [0.733, 9.462, 5.748], [10.414, 1.648, 6.034], [2.739, 7.835, 10.802], [9.079, 9.995, 8.712], [3.467, 5.588, 7.587], [7.79, 6.24, 5.387], [2.524, 7.428, 5.762], [0.857, 7.606, 7.7], [3.625, 1.691, 6.839], [9.263, 5.832, 5.97], [9.293, 1.365, 12.485], [3.733, 8.987, 11.392], [5.767, 4.155, 11.533], [8.291, 4.341, 12.488], [7.065, 6.52, 11.81], [1.061, 4.887, 7.937], [0.258, 0.484, 15.982], [0.24, 6.236, 8.33], [2.949, 3.075, 7.325], [9.174, 3.035, 8.067], [0.988, 7.881, 6.097], [3.385, 6.515, 16.607], [2.065, 3.845, 11.357], [4.939, 6.402, 5.439], [7.831, 2.153, 6.009], [9.769, 2.075, 11.113], [0.426, 6.506, 9.916], [4.55, 7.909, 7.519], [5.044, 1.978, 10.163], [6.599, 3.22, 8.067], [0.977, 0.293, 7.981], [2.572, 4.368, 8.2], [7.226, 4.933, 11.438], [0.08, 10.335, 9.219], [1.291, 9.691, 15.977], [7.325, 8.958, 10.574], [10.41, 6.859, 5.377], [5.097, 8.29, 12.033], [3.802, 6.824, 6.554], [8.368, 2.439, 10.329], [9.294, 2.764, 6.443], [7.72, 4.782, 9.874], [5.089, 1.95, 6.171], [6.312, 7.757, 11.096], [2.577, 4.064, 9.805], [7.906, 3.385, 9.044], [0.561, 3.082, 11.568], [3.947, 0.714, 8.072], [5.494, 1.823, 12.781], [9.305, 6.053, 7.594], [0.107, 1.1, 10.179], [6.349, 5.993, 7.549], [1.984, 5.137, 12.273], [4.935, 2.762, 11.573], [7.565, 9.588, 9.043], [6.233, 4.165, 5.612], [0.527, 7.713, 12.25], [6.339, 5.727, 5.942], [6.504, 0.295, 8.817], [4.965, 0.594, 9.316], [1.087, 7.764, 10.769], [2.498, 0.951, 5.927], [7.126, 8.416, 8.024], [6.422, 2.822, 6.48], [9.533, 4.225, 5.717], [1.446, 9.459, 17.626], [5.604, 7.115, 9.795], [3.315, 2.875, 11.941], [4.378, 9.896, 10.204], [5.906, 7.376, 8.254], [1.572, 3.219, 19.12], [8.59, 3.309, 19.144], [6.967, 1.994, 19.338], [8.679, 7.33, 22.815], [5.253, 8.176, 19.145], [1.676, 8.585, 21.231], [8.486, 9.686, 14.427], [1.679, 0.61, 21.426], [3.428, 9.997, 21.715], [5.178, 8.585, 21.233], [6.882, 5.88, 17.156], [-0.069, 6.181, 23.239], [3.428, 3.374, 23.186], [8.678, 5.858, 21.429], [-0.072, 8.62, 23.188], [5.177, 3.334, 21.23], [6.924, 3.373, 23.185], [6.928, 8.623, 23.19], [3.43, 0.934, 23.239], [1.899, 1.501, 18.14], [3.425, 4.005, 19.452], [10.314, 9.825, 19.583], [3.428, 4.746, 21.714], [-0.072, 9.995, 21.717], [8.656, 2.018, 17.514], [2.233, 2.356, 14.792], [-0.071, 3.372, 23.184], [6.927, 0.933, 23.244], [1.679, 3.335, 21.23], [6.862, 9.663, 19.578], [0.016, 4.605, 19.593], [3.429, 6.183, 23.242], [3.368, 9.769, 19.481], [8.677, 8.585, 21.233], [5.18, 0.609, 21.425], [10.288, 0.665, 18.034], [2.795, 10.314, 15.758], [5.177, 5.86, 21.426], [6.873, 7.579, 15.87], [6.928, 9.996, 21.719], [4.822, 6.357, 17.447], [1.68, 7.33, 22.813], [5.33, 3.304, 19.093], [7.01, 7.211, 18.823], [6.834, 0.598, 17.9], [8.677, 0.609, 21.43], [9.404, 6.516, 14.291], [5.179, 2.081, 22.813], [8.581, 9.915, 17.662], [8.678, 2.081, 22.814], [5.178, 7.331, 22.815], [6.927, 6.184, 23.239], [1.123, 4.125, 17.35], [3.405, 0.234, 17.726], [6.571, 1.362, 16.062], [-0.071, 0.933, 23.24], [1.679, 2.082, 22.813], [9.187, 7.31, 17.251], [3.7, 7.801, 15.674], [-0.024, 5.822, 17.928], [6.927, 4.746, 21.714], [4.779, 1.538, 18.195], [-0.071, 4.746, 21.714], [0.013, 7.24, 19.359], [6.899, 4.528, 19.676], [1.984, 6.746, 17.546], [8.715, 8.433, 19.054], [1.681, 5.86, 21.423], [8.89, 8.078, 15.319], [3.424, 8.624, 23.185], [8.677, 3.335, 21.231], [1.858, 8.151, 19.213], [10.547, 1.983, 14.165], [5.341, 8.664, 15.591], [8.539, 2.643, 14.722], [7.28, 0.839, 13.832], [5.436, 10.058, 14.469], [7.472, 4.867, 15.481], [3.55, 7.262, 19.566], [1.817, 3.906, 15.604], [1.18, 6.471, 13.771], [2.92, 5.365, 15.542], [2.992, 9.905, 12.486], [6.107, 3.915, 17.332], [5.226, 9.469, 17.461], [0.599, 8.437, 15.271], [8.827, 4.705, 14.192], [0.228, 4.27, 14.6], [10.304, 2.114, 19.402], [3.733, 0.865, 13.829], [8.701, 4.84, 17.795], [7.421, 3.041, 16.161]]}, "run_times": ["melt and quench of 2 cells with the learned potential PET-MAD, 64 runs (164 atoms): 2,057 to 6,006 s each on 4 vCPUs (AMD EPYC, Intel Xeon).", "r²SCAN relaxation in VASP, 128 runs (164 atoms): 803 to 10,857 s each on 16 vCPUs (AMD EPYC, Intel Xeon).", "HSE06 single point in VASP, 4 runs (164 atoms): 1,574 to 2,315 s each on 16 vCPUs (AMD EPYC, Intel Xeon)."]}